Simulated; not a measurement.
{"formula": "Pd2InF8", "space_group": "C2/m", "property": "phonon spectrum", "method": {"name": "harmonic phonons by finite displacements in r²SCAN+rVV10", "program": "Our DFT code for the forces and phonopy 4.13 for the interpolation, with our own scripts for the force constants and sums", "known_error": "In our tests of r²SCAN, 11 of 136 crystals with a measured structure had an imaginary mode, and in 7 crystals whose lowest mode was at 20i to 73i cm⁻¹, VASP's lay within 9 cm⁻¹ of it."}, "notes": ["The force constants are from frozen waves at 6 distinct wavevectors, on a superlattice that is at least 9 Å across.", "The electrons are smeared by 0.15 eV, which weakens any anomaly that comes from the Fermi surface.", "The zone's boundary is listed only where a wave doubles the cell.", "The k-points can move a metal's low modes far: in our tests a denser mesh raised one by half in one metal, and made a large imaginary one real in another.", "The spectrum is that of this magnetic state, and weak moments that the real metal lacks could hide an instability.", "The dispersion's lines are in the reciprocal axes of the conventional cell, and run from Γ up to the wave that doubles the primitive cell. A point with * is interpolated, which is least sure for the lowest branches, and can make a real mode imaginary. On a superlattice under 10 Å across, a low mode with * can be off by half or more, as one was in our test of HfVGe.", "A negative frequency is an imaginary one.", "Wavevectors q are in the reciprocal axes of the conventional cell.", "The remaining notes are on the crystal's structure and ground state.", "Without a U, r²SCAN+rVV10 can turn an insulating oxide or halide with moments into a metal.", "r²SCAN+rVV10 can give a metal moments that are too large, or that the real one lacks, and can choose the wrong order."], "caution": "Some of these results are doubtful; see the notes after them.", "values": {"has_imaginary_modes": true, "most_imaginary_frequency_cm-1": -118, "most_imaginary_at": "q = (1, 0, 1/2)", "highest_frequency_cm-1": 627, "optical_frequencies_at_gamma_cm-1": [69, 74, 74, 108, 119, 129, 146, 153, 185, 200, 203, 217, 218, 243, 249, 264, 295, 305, 326, 334, 347, 348, 447, 462, 503, 518, 522, 528, 559, 602], "frequencies_at_zone_boundary_cm-1": {"q = (1, 0, 1/2)": [-118, 28, 55, 81, 82, 83, 105, 120, 121, 126, 132, 140, 149, 173, 184, 200, 224, 228, 241, 284, 307, 322, 334, 347, 350, 478, 484, 502, 503, 520, 525, 555, 580], "q = (1/2, 1/2, 1/2)": [-114, -16, 54, 66, 77, 88, 93, 98, 114, 120, 147, 155, 165, 174, 189, 214, 216, 230, 244, 290, 302, 326, 327, 338, 358, 435, 460, 502, 509, 511, 546, 557, 613], "q = (0, 0, 1/2)": [-85, -48, -43, 44, 68, 81, 90, 92, 104, 134, 134, 140, 179, 184, 220, 223, 226, 227, 227, 284, 298, 307, 325, 360, 364, 435, 471, 503, 509, 521, 526, 555, 593], "q = (1/2, 1/2, 0)": [40, 63, 68, 72, 82, 85, 103, 122, 126, 151, 165, 168, 197, 208, 210, 227, 242, 244, 274, 296, 300, 319, 333, 334, 362, 435, 466, 508, 515, 523, 543, 561, 627], "q = (1, 0, 0)": [48, 53, 75, 89, 107, 112, 114, 117, 135, 142, 143, 168, 169, 196, 218, 227, 242, 248, 270, 282, 304, 314, 325, 352, 363, 478, 494, 500, 517, 523, 529, 554, 591]}, "dispersion_cm-1": {"(ζ, 0, 0)": {"ζ = 0": [0, 0, 0, 69, 73, 74, 108, 119, 129, 146, 153, 185, 200, 203, 217, 219, 243, 249, 264, 295, 305, 326, 334, 347, 348, 447, 462, 503, 518, 522, 528, 559, 602], "ζ = 1/2*": [29, 37, 73, 80, 90, 96, 108, 108, 133, 136, 158, 177, 182, 195, 220, 224, 243, 244, 273, 294, 299, 318, 328, 353, 357, 459, 479, 501, 515, 523, 531, 555, 600], "ζ = 1": [48, 53, 75, 89, 107, 112, 114, 117, 135, 142, 143, 168, 169, 196, 218, 227, 242, 248, 270, 282, 304, 314, 325, 352, 363, 478, 494, 500, 517, 523, 529, 554, 591]}, "(0, ζ, 0)": {"ζ = 0": [0, 0, 0, 69, 73, 74, 108, 119, 129, 146, 153, 185, 200, 203, 217, 219, 243, 249, 264, 295, 305, 326, 334, 347, 348, 447, 462, 503, 518, 522, 528, 559, 602], "ζ = 1/2*": [41, 58, 66, 75, 82, 88, 106, 112, 134, 150, 167, 178, 185, 211, 215, 223, 244, 248, 269, 296, 297, 323, 325, 344, 356, 439, 458, 510, 522, 523, 547, 557, 624], "ζ = 1": [48, 53, 75, 89, 107, 112, 114, 117, 135, 142, 143, 168, 169, 196, 218, 227, 242, 248, 270, 282, 304, 314, 325, 352, 363, 478, 494, 500, 517, 523, 529, 554, 591]}, "(0, 0, ζ)": {"ζ = 0": [0, 0, 0, 69, 73, 74, 108, 119, 129, 146, 153, 185, 200, 203, 217, 219, 243, 249, 264, 295, 305, 326, 334, 347, 348, 447, 462, 503, 518, 522, 528, 559, 602], "ζ = 1/4*": [-23, 15, 17, 31, 74, 79, 90, 115, 135, 137, 145, 177, 188, 213, 214, 219, 220, 232, 238, 291, 294, 319, 328, 355, 356, 440, 467, 503, 513, 521, 528, 557, 597], "ζ = 1/2": [-85, -48, -43, 44, 68, 81, 90, 92, 104, 134, 134, 140, 179, 184, 220, 223, 226, 227, 227, 284, 298, 307, 325, 360, 364, 435, 471, 503, 509, 521, 526, 555, 593]}}, "density_of_states": {"bin_width_cm-1": 40, "percent_of_modes": [2, 9, 12, 10, 8, 11, 4, 8, 10, 0, 1, 5, 8, 8, 1, 2], "percent_imaginary": 2.2}, "mean_frequency_cm-1": null, "zero_point_energy_meV_per_atom": null, "vibrational_entropy_J_per_K_mol_atoms": null, "isochoric_heat_capacity_J_per_K_mol_atoms": null}, "structure": {"cell": {"a": 8.987, "b": 6.811, "c": 4.84, "beta": 99.92}, "sites": [["Pd", "4i", 0.3722, 0, 0.7388], ["In", "2a", 0, 0, 0], ["F", "4i", 0.1511, 0, 0.726], ["F", "4i", 0.4103, 0, 0.2507], ["F", "8j", 0.129, 0.2101, 0.2479]], "relaxed_in": "r²SCAN+rVV10", "starting_structure": "a calculated one from the Alexandria database"}, "ground_state": {"method": "r²SCAN+rVV10", "program": "our DFT code", "energy_above_hull_meV_per_atom": 85, "magnetic_order": "antiferromagnetic"}, "notes_on_the_results": {"notes": ["The imaginary modes weren't calculated again with more k-points, although too few can make one where the bands are steep.", "There are imaginary modes at 3 of the 6 wavevectors that were calculated. The lowest calculated mode is 118i cm⁻¹ at q = (1, 0, 1/2). It has 97% of its kinetic energy on F, and moves the atoms mostly along c. F moves furthest. So in r²SCAN the crystal would distort at 0 K, but that functional can invent such a mode in a magnetic metal. In our test it gave a stable ferromagnet (hcp Co) a mode of about 250i cm⁻¹ in two codes, where PBEsol has a real one at 266 cm⁻¹.", "The sums over the modes don't count as values, since they need every mode to be real. With every imaginary mode, which is 2.2% of all, taken as a real one of the same size, the sums over the zone give a mean frequency of 266 cm⁻¹, a zero-point energy of 49.5 meV per atom, and at 298 K an entropy of 27.2 and a heat capacity of 21.1 J/(K·mol of atoms). The lowest gap in the spectrum runs from 274 to 282 cm⁻¹.", "It's calculated as a metal, without LO–TO splitting, so if the real crystal has a gap, the top of each band of modes may be too low.", "The forces are those of its calculated antiferromagnetic order at 0 K."]}, "run_times": {"this_property": ["Our DFT code, r²SCAN+rVV10 single point, 92 runs (spin-polarised): from 23 s (22 atoms, 240 k-points) to 2.0 min (44 atoms, 120 k-points) on 16 vCPUs (AMD EPYC), summing to 2.0 h.", "phonopy, phonon spectrum and thermal properties from given force constants (11 atoms): 2 s on 4 vCPUs (AMD EPYC).", "phonopy, phonon density of states from given force constants (11 atoms): 1 s on 4 vCPUs (AMD EPYC).", "phonopy, phonon dispersion from given force constants (11 atoms): 2 s on 4 vCPUs (AMD EPYC).", "Together these used 32 vCPU-hours."]}}